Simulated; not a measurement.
{"reaction": "Ge(OtBu)4 → Ge(OH)(OtBu)3 + Me2C=CH2", "what": "Loss of an alkene from OtBu in tetrakis(tert-butoxy)germane, in the gas", "ligands": {"OtBu": "tert-butoxo", "OH": "hydroxo"}, "about": "Each species is calculated as one uncharged molecule in vacuum, in its lowest form found, whatever its form in a real solid, liquid or vapour. Molecules are chosen to fill series, and some have never been made.", "series": ["Loss of an alkene from OtBu in M(OtBu)4, in the gas", "Loss of an alkene from X in GeX4, in the gas", "Loss of an alkene from OtBu in Ge(OtBu)Z3, in the gas"], "method": {"program": "The DFT code, in Gaussian basis sets, with all electrons and scalar relativity (X2C).", "structures": "Shapes, conformers and spins were searched with the learned potential OrbMol-v2. The lowest few of each spin were then relaxed in PBE0-D3(BJ), which also gave the harmonic vibrations. That used x2c-TZVPPall on C and H, and the energies' basis on other atoms.", "energies": "Single points on those structures, each with a search for lower electronic states, in x2c-TZVPPall (quadruple zeta from K on) with added diffuse functions, and with no counterpoise correction. Open shells are unrestricted, and so is a singlet where that lowers it. Each species has the spin that is lowest in ωB97M-V, which is the main method. ωB97M(2) is a double hybrid.", "thermal_terms": "An ideal gas at 1 bar, of rigid rotors with PBE0-D3(BJ)'s unscaled harmonic vibrations. The entropy of modes under about 100 cm⁻¹ is damped by Grimme's formula. Only one conformer counts, so entropies and free energies of floppy molecules are rough. All the methods share these terms, and the spin–orbit shift.", "charges_and_bond_orders": "Intrinsic charges and spin populations come from the DFT code's own form of intrinsic atomic orbitals, and bond orders are Wiberg–Mayer indices in similar orbitals.", "spin_orbit_coupling": "Only degenerate radicals' first-order lowering is counted, from their PBE0 orbitals, or for a free atom from the DFT code's built-in PBE atom."}, "check_against_measurements": "This kind of step is unchecked, as the check had no such case. On 16 measured enthalpies of reductive elimination (of H2, CH4, SiH4 or a halogen, mostly from groups 13 and 14), ωB97M-V is off by a mean of 11 kJ/mol (3.7%), and passes the marks that were set beforehand.", "check_of_the_search": "Of 139 random reactions that were searched again, with 2.5 times the effort and other random starts, 0 of 263 species and 2 of 32 saddles came out over 4 kJ/mol lower. The largest fall in a barrier was 41 kJ/mol (13%). The reaction enthalpies moved by a mean of 0.1 kJ/mol (0.04%). That leaves out 1 whose repeat hadn't ended.", "products_less_reactants": {"enthalpy_at_298_K_kJ_per_mol": {"ωB97M-V": 69.4, "PBE0-D3(BJ)": 69.2, "r²SCAN-D4": 66.7, "ωB97M(2)": 69.3}, "agreement": "The 4 values agree on its sign. They span 3 kJ/mol, or 4% of ωB97M-V's.", "its_parts_kJ_per_mol": {"ωB97M-V electronic energy": 78.7, "spin–orbit shift": 0.0, "PBE0-D3(BJ) zero-point energy": -11.6, "heating to 298 K": 2.3}, "PBE0-D3(BJ)_entropy_at_298_K_J_per_mol_K": 212, "ωB97M-V_Gibbs_energy_at_1_bar_kJ_per_mol": {"298 K": 6, "500 K": -39, "700 K": -84}, "D3(BJ)_dispersion's_part_of_PBE0's_value_kJ_per_mol": 26.0}, "barrier": {"path": "One step, in the reactant's spin, in which a hydrogen moves from the alkyl group's second carbon to the ligand's donor atom, whose bond to that group breaks. No other mechanism was searched, and one may be faster.", "search": "It's the lowest found in 48 tries with the learned potential OrbMol-v2, refined in PBE0-D3(BJ). It was followed downhill to both sides in PBE0-D3(BJ) too.", "check_against_measurements": "This kind of step is unchecked, as the check had no such case. A check on 9 measured activation energies (of β-hydride elimination from alkyls of B, Al and Ga, and of the decay of SiH4, Si2H6 and GeH4) missed its marks, as only 5 gave a saddle in PBE0. With ωB97M-V added for such saddles, 9 of the same cases give one, and ωB97M-V is off by a mean of 10 kJ/mol (6.3%), and most on Si2H6, whose saddle lies under its products. Its changes between like molecules are 83% off, and too few are clear for a verdict.", "from_the_separate_reactants_to_the_saddle_without_tunnelling": {"enthalpy_at_298_K_kJ_per_mol": {"ωB97M-V": 229.6, "PBE0-D3(BJ)": 221.2, "r²SCAN-D4": 204.8, "ωB97M(2)": 230.6}, "agreement": "The 4 values agree on its sign. They span 26 kJ/mol, or 11% of ωB97M-V's.", "its_parts_kJ_per_mol": {"ωB97M-V electronic energy": 248.5, "spin–orbit shift": 0.0, "PBE0-D3(BJ) zero-point energy": -20.0, "heating to 298 K": 1.2}, "PBE0-D3(BJ)_entropy_at_298_K_J_per_mol_K": 24, "ωB97M-V_Gibbs_energy_at_1_bar_kJ_per_mol": {"298 K": 223, "500 K": 218, "700 K": 214}, "D3(BJ)_dispersion's_part_of_PBE0's_value_kJ_per_mol": 1.4}, "saddle_in_PBE0-D3(BJ)": {"imaginary_wavenumber_cm⁻¹": 1388, "breaking": [{"bond": "C–H", "length_Å": 1.251, "order": 0.52}, {"bond": "O–C", "length_Å": 2.19, "order": 0.24}], "forming": [{"bond": "O–H", "length_Å": 1.42, "order": 0.25}], "moving_hydrogen's_intrinsic_charge_e": 0.33, "centre's_intrinsic_charge_e": 1.57, "atoms_Å": "Ge 0.000 0.000 0.000; C 2.961 -1.482 1.199; C 1.535 -1.997 1.337; C 1.360 -2.719 2.664; C 1.191 -2.931 0.185; O 0.636 -0.889 1.391; H 3.200 -0.819 2.033; H 3.072 -0.924 0.269; H 3.674 -2.309 1.203; H 0.336 -3.084 2.765; H 1.565 -2.036 3.491; H 2.041 -3.569 2.738; H 0.159 -3.277 0.268; H 1.311 -2.426 -0.775; H 1.849 -3.802 0.192; C -2.926 -0.832 1.591; C -3.266 -1.181 0.194; C -4.030 -0.194 -0.601; C -3.077 -2.499 -0.276; O -1.346 -0.744 -0.763; H -2.615 0.207 1.681; H -2.151 -1.483 1.993; H -3.836 -0.978 2.186; H -3.673 0.818 -0.427; H -3.992 -0.425 -1.663; H -5.076 -0.257 -0.274; H -3.643 -2.811 -1.146; H -2.860 -3.266 0.460; H -1.996 -2.002 -0.662; C 2.645 1.201 -2.812; C 1.274 0.665 -2.431; C 0.933 -0.566 -3.260; C 0.215 1.742 -2.619; O 1.389 0.292 -1.056; H 3.407 0.439 -2.641; H 2.670 1.489 -3.865; H 2.890 2.074 -2.205; H -0.032 -0.969 -2.951; H 0.887 -0.318 -4.323; H 1.696 -1.334 -3.120; H -0.773 1.363 -2.349; H 0.436 2.609 -1.993; H 0.182 2.066 -3.661; C -0.272 1.822 3.031; C -0.005 2.352 1.628; C -0.656 3.714 1.443; C 1.493 2.452 1.378; O -0.643 1.499 0.677; H 0.146 0.821 3.140; H -1.348 1.774 3.216; H 0.173 2.476 3.784; H -1.735 3.636 1.587; H -0.471 4.086 0.434; H -0.261 4.436 2.160; H 1.978 1.484 1.512; H 1.692 2.796 0.363; H 1.944 3.157 2.079"}}, "rates": {"method": "Transition-state theory for this one path, with no tunnelling or recrossing. It's capped where the step or its reverse would outrun the collisions of hard spheres 5 Å across. It's the forward rate alone, in the high-pressure limit, so a small molecule at a reactor's pressure can be far slower, and a surface far faster. The rates aren't checked against measurements, and an error of 10 kJ/mol changes one 8-fold at 300 °C. The methods share their entropies, whose error can be tenfold too, and isn't in the spread.", "200 °C": {"log10_of_the_rate_per_s": {"ωB97M-V": -11.1, "PBE0-D3(BJ)": -10.2, "r²SCAN-D4": -8.4, "ωB97M(2)": -11.2}, "spread_across_methods_in_powers_of_ten": 2.8, "in_ωB97M-V": {"set_by": "the saddle", "ΔH_kJ_per_mol": 230, "log10_of_the_prefactor_of_exp(−ΔH/RT)_per_s": 14.2}}, "300 °C": {"log10_of_the_rate_per_s": {"ωB97M-V": -6.7, "PBE0-D3(BJ)": -5.9, "r²SCAN-D4": -4.4, "ωB97M(2)": -6.7}, "spread_across_methods_in_powers_of_ten": 2.3, "in_ωB97M-V": {"set_by": "the saddle", "ΔH_kJ_per_mol": 230, "log10_of_the_prefactor_of_exp(−ΔH/RT)_per_s": 14.3}}, "400 °C": {"log10_of_the_rate_per_s": {"ωB97M-V": -3.5, "PBE0-D3(BJ)": -2.8, "r²SCAN-D4": -1.6, "ωB97M(2)": -3.6}, "spread_across_methods_in_powers_of_ten": 2.0, "in_ωB97M-V": {"set_by": "the saddle", "ΔH_kJ_per_mol": 230, "log10_of_the_prefactor_of_exp(−ΔH/RT)_per_s": 14.4}}}, "species": [{"species": "Ge(OtBu)4", "name": "tetrakis(tert-butoxy)germane", "formula": "C16H36GeO4", "spin": "singlet", "starts_relaxed": {"by the learned potential": 48, "by DFT, until clearly higher": 2}, "in_PBE0-D3(BJ)": {"bonds_to_the_centre": [{"ligand": "OtBu", "count": 4, "distances_Å": {"Ge–O": 1.751}, "bond_order": 0.79, "relaxed_force_constant_N_per_m": 396, "ligand's_intrinsic_charge_e": -0.4}], "angles_degrees": {"O–Ge–O": [107, 114]}, "centre's_charge_e": {"intrinsic": 1.6, "Bader": 2.5}, "dipole_moment_D": 0.01, "highest_filled_level_eV": -7.69, "orbital_gap_eV": 7.43, "zero_point_energy_kJ_per_mol": 1325.8, "entropy_at_298_K_J_per_mol_K": 731, "strongest_harmonic_infrared_bands_[cm⁻¹,km/mol]": [[992, 784], [1215, 502], [1391, 155], [3051, 208], [3136, 362]], "atoms_Å": "Ge 0.000 0.000 0.000; C 2.989 -1.471 1.115; C 1.565 -1.958 1.336; C 1.429 -2.614 2.700; C 1.153 -2.929 0.241; O 0.688 -0.824 1.383; H 3.273 -0.775 1.907; H 3.071 -0.961 0.155; H 3.689 -2.310 1.128; H 0.402 -2.947 2.860; H 1.686 -1.903 3.486; H 2.092 -3.477 2.781; H 0.118 -3.247 0.375; H 1.248 -2.472 -0.746; H 1.791 -3.814 0.263; C -2.636 -1.238 1.221; C -2.630 -1.036 -0.287; C -3.444 0.192 -0.668; C -3.168 -2.273 -0.986; O -1.294 -0.880 -0.785; H -2.255 -0.355 1.737; H -2.018 -2.093 1.498; H -3.654 -1.419 1.572; H -3.027 1.084 -0.200; H -3.431 0.327 -1.751; H -4.482 0.080 -0.348; H -4.204 -2.459 -0.700; H -2.570 -3.147 -0.722; H -3.124 -2.141 -2.068; C 2.467 1.138 -2.964; C 1.115 0.584 -2.547; C 0.763 -0.647 -3.368; C 0.041 1.652 -2.689; O 1.283 0.196 -1.176; H 3.242 0.384 -2.821; H 2.457 1.432 -4.015; H 2.722 2.011 -2.360; H -0.186 -1.067 -3.033; H 0.681 -0.393 -4.427; H 1.539 -1.406 -3.256; H -0.937 1.266 -2.395; H 0.272 2.518 -2.068; H -0.027 1.980 -3.728; C -0.305 1.940 2.917; C -0.047 2.416 1.495; C -0.726 3.753 1.246; C 1.446 2.525 1.226; O -0.676 1.507 0.580; H 0.146 0.960 3.075; H -1.378 1.865 3.097; H 0.117 2.641 3.640; H -1.802 3.662 1.400; H -0.552 4.081 0.220; H -0.340 4.514 1.926; H 1.947 1.571 1.403; H 1.632 2.826 0.195; H 1.894 3.267 1.889"}}, {"species": "Ge(OH)(OtBu)3", "name": "tris(tert-butoxy)(hydroxy)germane", "formula": "C12H28GeO4", "spin": "singlet", "starts_relaxed": {"by the learned potential": 48, "by DFT, until clearly higher": 2}, "in_PBE0-D3(BJ)": {"bonds_to_the_centre": [{"ligand": "OH", "count": 1, "distances_Å": {"Ge–O": 1.761}, "bond_order": 0.78, "relaxed_force_constant_N_per_m": 398, "ligand's_intrinsic_charge_e": -0.42}, {"ligand": "OtBu", "count": 3, "distances_Å": {"Ge–O": 1.749}, "bond_order": 0.8, "relaxed_force_constant_N_per_m": 404, "ligand's_intrinsic_charge_e": -0.4}], "angles_degrees": {"O–Ge–O": [103, 107, 108, 109, 114, 115]}, "centre's_charge_e": {"intrinsic": 1.62, "Bader": 2.5}, "dipole_moment_D": 0.69, "highest_filled_level_eV": -7.8, "orbital_gap_eV": 7.46, "zero_point_energy_kJ_per_mol": 1030.9, "entropy_at_298_K_J_per_mol_K": 654, "strongest_harmonic_infrared_bands_[cm⁻¹,km/mol]": [[941, 166], [992, 525], [1214, 345], [3051, 149], [3137, 237]], "atoms_Å": "Ge 0.000 0.000 0.000; O 0.302 0.612 1.623; H 0.076 -0.057 2.274; C -0.666 -3.390 -0.623; C -1.628 -2.215 -0.706; C -1.657 -1.641 -2.114; C -3.025 -2.632 -0.277; O -1.228 -1.219 0.248; H -0.977 -4.190 -1.299; H 0.342 -3.075 -0.894; H -0.646 -3.786 0.394; H -2.315 -0.772 -2.164; H -0.658 -1.338 -2.435; H -2.021 -2.390 -2.819; H -3.705 -1.781 -0.323; H -3.008 -3.003 0.748; H -3.408 -3.421 -0.927; C -0.596 3.449 0.086; C -1.358 2.394 -0.702; C -1.821 2.952 -2.038; C -2.545 1.878 0.095; O -0.458 1.328 -1.043; H -0.230 3.034 1.026; H -1.241 4.301 0.309; H 0.256 3.807 -0.494; H -2.350 2.185 -2.605; H -0.964 3.283 -2.624; H -2.491 3.800 -1.889; H -3.065 1.090 -0.452; H -3.251 2.689 0.285; H -2.228 1.478 1.060; C 2.907 1.112 -0.488; C 2.518 -0.111 -1.304; C 3.636 -1.140 -1.279; C 2.179 0.277 -2.735; O 1.387 -0.779 -0.722; H 3.814 1.564 -0.893; H 3.090 0.837 0.552; H 2.118 1.867 -0.515; H 3.865 -1.426 -0.252; H 3.335 -2.035 -1.827; H 4.539 -0.738 -1.740; H 1.346 0.981 -2.750; H 3.039 0.741 -3.222; H 1.897 -0.609 -3.307"}}, {"species": "Me2C=CH2", "name": "isobutene", "formula": "C4H8", "smiles": "C=C(C)C", "spin": "singlet"}], "run_times": ["search over shapes, conformers and spins, with the learned potential OrbMol-v2, 3 runs (12 to 57 atoms): 18 to 823 s each on 4 vCPUs (AMD EPYC, Intel Xeon).", "PBE0-D3(BJ) relaxations and vibrations, in the DFT code (57 atoms): 730 s on 32 vCPUs (AMD EPYC).", "single points in four functionals, with PBE0's charges and bond orders, in the DFT code, 2 runs (57 atoms): 448 to 673 s each on 32 vCPUs (AMD EPYC, Intel Xeon).", "PBE0-D3(BJ) relaxations and vibrations, in the DFT code (45 atoms): 733 s on 16 vCPUs (AMD EPYC).", "single points in four functionals, with PBE0's charges and bond orders, in the DFT code (45 atoms): 458 s on 16 vCPUs (AMD EPYC).", "PBE0-D3(BJ) relaxations and vibrations, in the DFT code (12 atoms): 16 s on 4 vCPUs (AMD EPYC).", "single points in four functionals, with PBE0's charges and bond orders, in the DFT code (12 atoms): 53 s on 4 vCPUs (AMD EPYC).", "search for the saddle point, with the learned potential OrbMol-v2 (57 atoms): 3,784 s on 4 vCPUs (AMD EPYC).", "PBE0-D3(BJ) saddle search and vibrations, in the DFT code (57 atoms): 1,880 s on 32 vCPUs (AMD EPYC)."]}